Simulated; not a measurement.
{"formula": "Cu2SO4", "space_group": "C2/c", "property": "band gap", "method": {"name": "HSE06, without phonons or spin–orbit coupling, but for the values that name the coupling", "program": "dft", "known_error": "In our tests on 80 compounds of Cu or Ag, HSE06 missed the measured gap by 0.35 eV on average, and was usually too narrow."}, "notes": ["HSE06's band edges were sought on its k-mesh, at points where the ground state's bands lie at or near their edges, and where its own levels pointed to a narrower gap. So a place that symmetry doesn't fix is usually taken from those bands, and is only rough.", "Coordinates of k are in the reciprocal axes of the conventional cell.", "The remaining notes are on the crystal's structure and ground state.", "r²SCAN binds monovalent Cu in oxides too weakly against divalent Cu and the metal, by about 0.1 eV for each Cu atom in our test against measurement. So it makes Cu₂O unstable against CuO and Cu, though the real one is stable."], "values": {"band_gap_eV": 3.05, "gap_type": "indirect", "valence_top_at": "near k = (0, 0.64, 0)", "conduction_bottom_at": "Γ", "least_direct_gap_eV": 3.3, "least_direct_gap_at": "Γ", "band_gap_with_spin_orbit_eV": 3.04}, "structure": {"cell": {"a": 9.125, "b": 4.644, "c": 9.672, "beta": 117.71}, "sites": [["Cu", "8f", 0.2298, 0.047, 0.083], ["S", "4e", 0, 0.9446, 0.25], ["O", "8f", 0.0783, 0.1337, 0.39], ["O", "8f", 0.1266, 0.238, 0.7353]], "relaxed_in": "r²SCAN", "starting_structure": "a calculated one from the Open Quantum Materials Database"}, "ground_state": {"method": "r²SCAN", "program": "dft", "energy_above_hull_meV_per_atom": 101, "band_gap_eV": 1.59, "magnetic_order": "none"}, "notes_on_the_results": {"notes": ["The gap with spin–orbit coupling is HSE06's, less the 0.01 eV that the coupling takes from the gap in r²SCAN on this structure.", "The remaining notes are on the crystal's structure and ground state.", "Another structure of this formula, one from the Materials Project in space group Fddd, lies 27 meV per atom below the crystal."]}, "run_times": {"this_property": ["HSE06 single point with band energies (14 atoms, 64 k-points, bands at 4 k-points): 36 s on 16 vCPUs (AMD EPYC).", "r²SCAN+SOC single point with band energies (14 atoms, 64 k-points, with a search for the band edges over many further k-points): 15 s on 16 vCPUs (AMD EPYC).", "Together these used 14 vCPU-minutes.", "Of these, the runs added for a study of the band edges with spin–orbit coupling (methods run: r²SCAN+SOC) used 4.0 vCPU-minutes.", "A calculation may also rest on runs that weren't added for it."]}}